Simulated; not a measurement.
{"formula": "Ca3Au3Zn", "space_group": "C2/m", "property": "Bader charges", "method": {"name": "r²SCAN, with Bader's analysis of the density", "program": "our DFT code", "known_error": "In our tests on over 100 crystals, our DFT code's and VASP's mean charges of an element differed by 0.01 e in the median, and by about 0.3 e at most, in perchlorates, where our DFT code's match a calculation with all the electrons."}, "notes": ["Sites are numbered by element in the order of the structure's list, and are given only where an element's atoms differ by 0.05 e or more.", "A Bader charge is not an oxidation state: in a salt it's usually smaller, and in an alloy it also counts how the atoms share the space.", "Our own script averages the atoms' charges, and gives any maximum of the density on a bond between two like atoms of a non-metal or metalloid to those atoms.", "Electrons between the atoms, as in an electride, count as an atom's unless the density has a maximum there.", "The values leave out spin–orbit coupling."], "values": {"mean_charges_e": {"Ca": 1.41, "Au": -1.4, "Zn": 0.0}, "charges_of_unlike_sites_e": {"Au1": -1.23, "Au2": -1.43, "Au3": -1.55}, "mean_basin_volumes_Å3": {"Ca": 14.8, "Au": 34.6, "Zn": 18.4}}, "structure": {"cell": {"a": 11.01, "b": 4.279, "c": 15.007, "beta": 109.55}, "sites": [["Ca", "4i", 0.0264, 0, 0.3863], ["Ca", "4i", 0.1047, 0, 0.9216], ["Ca", "4i", 0.2435, 0, 0.2316], ["Au", "4i", 0.3623, 0, 0.4539], ["Au", "4i", 0.3833, 0, 0.9223], ["Au", "4i", 0.4685, 0, 0.762], ["Zn", "4i", 0.2672, 0, 0.603]], "relaxed_in": "r²SCAN", "starting_structure": "a calculated one from the Alexandria database"}, "ground_state": {"method": "r²SCAN", "program": "our DFT code", "energy_above_hull_meV_per_atom": 22, "magnetic_order": "none"}, "run_times": {"this_property": ["Our DFT code, r²SCAN single point with Bader charges (14 atoms, 288 k-points): 23 s on 16 vCPUs (AMD EPYC)."]}}